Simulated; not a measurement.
{"formula": "SrPt3Al2", "space_group": "P6/mmm", "property": "pair of antisites", "of": {"defect": "Al and Pt on each other's sites", "charge": 0}, "method": {"name": "r²SCAN supercell, relaxed in a fixed cell", "program": "dft", "known_error": "It wasn't checked against measurement; in our tests larger cells changed it by up to 0.52 eV, and may change it by more where the two atoms aren't neighbours or leave their sites."}, "notes": ["Two nearby atoms of unlike elements, from among Al, Pt and Sr, were exchanged in a supercell of 54 atoms that repeats every 9.9 Å, and all atoms were relaxed in the fixed cell.", "The values leave out spin–orbit coupling."], "structure": {"cell": {"a": 5.69, "c": 3.902}, "sites": [["Sr", "1a", 0, 0, 0], ["Pt", "3g", 0.5, 0, 0.5], ["Al", "2c", "1/3", "2/3", 0]], "relaxed_in": "r²SCAN", "starting_structure": "a measured one from the Crystallography Open Database"}, "values": {"energy_to_exchange_two_nearby_atoms_eV": 2.33}, "ground_state": {"method": "r²SCAN", "program": "dft", "energy_above_hull_meV_per_atom": 0, "magnetic_order": "none"}, "notes_on_the_results": {"notes": ["The cheapest pair that stays exchanged is Al–Pt (2.55 Å), whose exchange takes 2.33 eV.", "The mean distance to the atoms that were nearest to each site goes from 2.55 to 2.67 Å with Pt on Al's site (5 Pt and 1 Al, which end at 2.35 to 2.77 Å) and from 2.70 to 2.64 Å with Al on Pt's site (5 Pt and 3 Al, which end at 2.35 to 2.80 Å). The only distance that shortens by 0.4 Å or more, to under 3.6 Å, is Al–Pt, from 3.29 to 2.79 Å.", "A learned potential (PET-OMat) gave DFT its first guesses, and found no other low minimum by pushing the atoms around this pair, leaving aside any in which it goes back. Also relaxed: Pt–Sr (5.30 Å), 2.42 eV higher. Pt–Sr (3.45 Å) and Al–Sr (3.29 Å) don't count, since on relaxing one of the two atoms goes back to its own site. A further pair was relaxed only with that potential, which puts Al–Sr (5.10 Å) higher, though it can misrank them."]}, "run_times": {"this_property": ["The learned potential PET-OMat, relaxations of a supercell with an antisite pair, 2 runs (54 atoms): 28 s (3 defect positions) and 46 s (2 defect positions) on 16 vCPUs.", "r²SCAN relaxation in a fixed cell, 6 runs (54 atoms, 3×3×3 k-mesh): from 43 s (5 steps) to 2.6 min (17 steps) on 16 vCPUs (AMD EPYC), summing to 7.5 min.", "r²SCAN single point, 10 runs (54 atoms): from 54 s (3×3×3 k-mesh, spin-polarised) to 3.0 min (180 k-points) on 16 vCPUs (AMD EPYC), summing to 14 min.", "r²SCAN single point, 2 runs (6 atoms): 4 s (243 k-points) and 7 s (1,620 k-points) on 4 vCPUs (AMD EPYC).", "Together these used 6.2 vCPU-hours.", "Its runs, timed or not, include those on the perfect crystal."]}}